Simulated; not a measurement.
{"formula": "ScMn2CP", "space_group": "Cmcm", "property": "optical response and colour of a metal", "method": {"name": "r²SCAN", "program": "dft", "known_error": "In our tests on 21 metals, its reflectance near 633 nm missed the measured one by 4 percentage points in the median, but by 19 to 28 in copper, TiN and AuAl₂, and in an earlier test by 38 in VN."}, "notes": ["The spectrum is that of independent particles, without local fields or spin–orbit coupling. The free electrons' damping isn't calculated, but taken as 0.1 eV. The transitions between bands are smeared by 0.1 eV, and their lifetimes, which would smooth peaks and dips, are left out.", "A reflectance is a flat surface's at normal incidence, and the colour is that of its mirror reflection in daylight. They and ε are means over polarisations. The film is free-standing and has that mean ε, and the sunlight is AM1.5G. The sphere is far smaller than the wavelength, and a value for a range is a mean over photon energy.", "These are the figures of the magnetic order that is given, and can change much with that order. The plasma energy and colour can be far off if the moments are false.", "The remaining notes are on the crystal's structure and ground state.", "r²SCAN can give a metal moments that are too large, or that the real one lacks, and can choose the wrong order."], "caution": "Some of these results are doubtful; see the notes after them.", "structure": {"cell": {"a": 3.464, "b": 10.774, "c": 6.774}, "sites": [["Sc", "4c", 0, 0.4654, 0.25], ["Mn", "8f", 0, 0.1659, 0.0538], ["C", "4a", 0, 0, 0], ["P", "4c", 0, 0.7364, 0.25]], "relaxed_in": "r²SCAN", "starting_structure": "a calculated one from the Alexandria database"}, "values": {"unscreened_plasma_energy_of_free_electrons_eV": null, "polarisation_of_plasmon_and_onset": "none, as they are those of the mean ε", "lowest_plasmon_eV": null, "interband_onset_eV": null, "reflectance_percent": {"450 nm": 45, "550 nm": 47, "633 nm": 53, "650 nm": 53}, "permittivity_at_633_nm": {"ε1": 1.7, "ε2": 22}, "interband_ε2": {"0.5 eV": 50, "0.75 eV": 49, "1 eV": 37, "1.25 eV": 24, "1.5 eV": 28, "2 eV": 21, "3 eV": 12, "5 eV": 9.4}, "colour_CIELAB": {"L*": 75, "a*": 4, "b*": 4, "C*": 5}, "sunlight_absorbed_by_an_opaque_piece_percent": 47, "daylight_through_a_10_nm_film_percent": 27, "width_of_hyperbolic_range_eV": 0.0, "absorption_of_a_small_sphere_in_water_um2_per_um3": {"400 to 700 nm": 15, "700 to 1350 nm": 4.8}, "mean_interband_ε2_from_800_to_2500_nm": 38}, "ground_state": {"method": "r²SCAN", "program": "dft", "energy_above_hull_meV_per_atom": 58, "magnetic_order": "antiferromagnetic"}, "notes_on_the_results": {"notes": ["In this method it is a semimetal, whose few free carriers depend on how the Fermi level is smeared. Their plasma energy comes out about 1.3 eV (1.4 along a, 0.7 along b and 1.6 along c), which is too rough to count as a value, and the plasmon gets none either.", "Up to 8 eV, the mean ε₂ of the transitions between bands has a local peak of 59 at 0.6 eV. It is already over 1 at 0.3 eV, the lowest energy that is looked at, so no onset is given.", "At 633 nm, depending on the polarisation, it reflects 49% along a, 58% along b and 52% along c, a contrast of 9 points.", "The absorption of a small sphere of it in water has no strong, clear peak between 0.5 and 5 eV, but rises to 48 μm² per μm³ by 5 eV. The sphere's plasmon needs ε₁ near −3.5 and a small ε₂.", "From 5.56 eV to 7.55 eV, ε₁ is negative for one polarisation and positive for another, and that is the widest of several such stretches. But to count as hyperbolic it has to be larger in size than ε₂ in both, and no such range is 0.05 eV wide. Within that stretch it comes nearest at 6.16 eV, where ε is 1.7 + 6.2i along a, −3.2 + 8.0i along b and −0.14 + 6.5i along c."]}, "run_times": {"this_property": ["r²SCAN single point with independent-particle optics (10 atoms, 750 k-points, 122 bands, k·p interpolation between the k-points, spin-polarised): 1.7 min on 16 vCPUs (AMD EPYC)."]}}